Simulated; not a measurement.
{"material": "amorphous SiO₂/largely crystalline HfO₂ with an oxide layer of 50% Ac and 50% Zr", "family": "dipole layers between amorphous silica and largely crystalline hafnia", "design": {"dopant": "Zr", "codopant": "Ac", "share": 50}, "added_cations_1e14_per_cm2": {"Ac": 3.63, "Zr": 3.63}, "method": "Learned potentials made this structure. NEP89 quenched the two films, and PET-MAD relaxed them, and then, with every mass set to 25 u, melted the middle of the stack at 5000 K, held it at 3200 K for 4.5 ps, cooled it to 1400 K in 9 ps and then to 100 K, and relaxed it. r²SCAN at 500 eV (PAW, Γ point, dipole correction) then relaxed it for up to 12 steps, towards 0.12 eV/Å. Atoms tagged 0 stayed where the potentials put them, and those tagged 2 moved as one body. The undoped stacks' and crystalline oxides' values were calculated beforehand in the DFT code, with the same PAW files. A threshold shift is the vacuum step of a blank, which is the same stack with a layer of HfO₂, less this stack's.", "check_against_measurements": "This method missed its check: for six elements, differences between mean shifts were 0.32 V off, where 0.25 was allowed and predicting no change gives 0.44. That supports a large change's direction, and not its size. The other quantities are unchecked. No measured shift was compared for Ac. No measured shift was compared for Zr.", "limits": "There is no silicon channel, gate metal or fixed charge, and the layer was put at the interface by hand. The potentials have no explicit long-range electrostatics. PET-MAD's energies favour large dipoles more than r²SCAN's do, so it probably exaggerates differences between layers. The slab's free faces can set its gap. The melt's height is fixed by an assumed volume for each oxide, which the added thickness mostly repeats.", "note": "This is one small glass. Its step scatters from glass to glass by 0.6 to 1.2 V, depending on the layer, so only the mean of many is a prediction. A state's shares are as the DFT code divides it among the atoms, and another division would give other shares.", "zero_of_the_shifts": "The blank only adds HfO₂ to HfO₂, which should shift nothing, yet its vacuum step lies 0.26 ± 0.05 V from that of the stack with no layer, for an unknown cause. So the zero of these shifts is unsure by about that much, and those from the blank were mostly more negative than the measured ones.", "threshold_shift_of_all_cells_V": {"mean": -0.488, "standard_error": 0.071, "cells": 126, "mean_from_the_stack_with_no_layer": -0.225}, "r2SCAN": {"vacuum_step_hafnia_less_silica_eV": -1.47, "slab_gap_eV": 3.878, "highest_filled_state_shares": {"O": 0.96, "Si": 0.01, "Hf": 0.02, "Zr": 0.01, "Ac": 0.01}, "lowest_empty_state_shares": {"O": 0.45, "Si": 0.0, "Hf": 0.55, "Zr": 0.0, "Ac": 0.0}, "threshold_shift_V": -0.359, "largest_force_left_eV_per_angstrom": 0.118, "dopants": {"Ac": {"effective_coordination_number": 5.62, "oxygen_bond_angstrom": 2.519, "share_of_its_oxygens_on_Si": 0.32, "share_of_its_oxygens_on_Hf": 0.68}, "Zr": {"effective_coordination_number": 5.11, "oxygen_bond_angstrom": 2.079, "share_of_its_oxygens_on_Si": 0.25, "share_of_its_oxygens_on_Hf": 0.65}}, "Si_O_Si_bridges": 42, "oxygens_on_one_Si": 12, "O_O_bonds": 0}, "structure_from_the_learned_potentials": {"cell_angstrom": [10.5, 10.5, 29.0], "elements": "O O Si O O Si O O O O Si Si O Si O O Si Si Si O Si O O O Si Si O O O O Si Si O O O O Si O O O O O Si O Si Si O Si O O O O Si O O O O O O O O Si O Si Si Si O O Si O O O O O Hf O O O O O O Hf Hf Hf Hf O Hf Hf O O O O O O O Hf O Hf O O O O O O Hf O Hf Hf O O Hf O Hf O O O O O Hf Hf Hf O O Hf O O O Hf O O O Hf Hf O O Hf O O O O Hf Hf O O Zr O Ac Zr O O Ac O O O Zr O Ac O O Zr O O O Ac O O", "tags": "1001110011011110011100101001010001101000000101000011000101100111111101012112212121111221111122222121122112221122212211111111222211122122121122221111111111111111111111", "positions_angstrom": [[3.035, 1.217, 18.394], [4.109, 6.675, 7.201], [1.584, 4.051, 7.724], [10.083, 7.975, 11.61], [5.623, 5.464, 11.215], [2.616, 3.368, 10.171], [2.352, 7.379, 5.448], [8.678, 5.124, 7.341], [2.545, 1.826, 9.65], [8.862, 3.825, 9.523], [1.629, 8.667, 6.169], [8.71, 6.224, 18.238], [3.12, 1.07, 13.869], [1.9, 8.833, 9.337], [8.673, 7.18, 13.744], [1.655, 8.47, 7.795], [7.398, 9.168, 8.257], [2.604, 8.262, 12.039], [8.699, 7.362, 12.139], [5.313, 2.618, 12.525], [3.836, 0.393, 6.026], [2.869, 3.189, 7.256], [5.477, 9.295, 15.965], [0.127, 3.354, 7.56], [0.936, 3.476, 12.594], [7.943, 5.652, 5.977], [7.91, 9.407, 5.157], [0.564, 9.643, 9.816], [6.96, 10.434, 7.337], [2.156, 7.728, 10.532], [5.672, 6.67, 7.621], [6.789, 10.482, 5.716], [5.194, 10.15, 5.476], [3.184, 9.761, 9.514], [4.023, 8.927, 12.132], [5.534, 3.272, 6.383], [0.149, 9.458, 11.36], [0.074, 8.82, 5.681], [6.182, 8.06, 8.317], [6.534, 6.389, 6.29], [7.602, 4.289, 5.105], [2.514, 9.981, 5.774], [3.943, 3.288, 6.027], [4.923, 1.011, 10.218], [9.007, 8.393, 5.883], [7.942, 10.106, 11.189], [3.984, 0.674, 7.632], [2.973, 6.073, 6.195], [8.116, 2.613, 7.008], [3.692, 1.853, 5.272], [2.328, 3.454, 11.747], [1.588, 4.27, 9.329], [9.042, 3.619, 7.856], [3.614, 4.779, 5.373], [7.008, 1.477, 5.072], [2.444, 7.141, 13.205], [8.846, 6.849, 5.33], [4.022, 3.998, 9.78], [0.421, 1.973, 12.895], [8.65, 8.45, 7.482], [5.913, 5.393, 8.589], [3.679, 0.748, 9.219], [9.441, 0.006, 11.663], [8.841, 4.447, 11.063], [5.871, 1.955, 11.13], [5.515, 4.551, 9.909], [7.59, 8.639, 11.893], [6.343, 3.137, 10.104], [7.038, 2.917, 5.842], [7.856, 9.791, 9.639], [1.665, 5.462, 6.946], [7.024, 0.858, 11.624], [0.388, 5.904, 23.922], [7.128, 3.402, 18.492], [8.986, 2.488, 18.226], [8.028, 7.645, 21.913], [5.308, 0.649, 22.108], [9.773, 7.518, 18.432], [8.073, 2.393, 23.867], [2.303, 7.89, 18.822], [0.383, 2.404, 23.927], [5.957, 4.75, 13.047], [0.715, 7.507, 19.99], [9.529, 7.944, 15.407], [3.428, 6.124, 18.525], [0.381, 9.406, 23.928], [6.78, 4.144, 23.494], [6.043, 7.672, 19.991], [9.558, 2.69, 20.271], [1.833, 5.549, 19.61], [5.28, 2.366, 20.162], [4.8, 5.911, 20.318], [8.028, 4.142, 21.909], [8.072, 9.39, 23.873], [5.307, 4.149, 22.104], [1.53, 7.655, 23.499], [0.058, 0.652, 22.111], [0.288, 4.241, 19.828], [2.778, 7.66, 21.912], [8.243, 1.882, 16.458], [10.348, 0.704, 18.038], [8.028, 0.641, 21.915], [5.307, 7.652, 22.106], [5.041, 7.422, 18.275], [4.544, 2.333, 17.821], [0.056, 7.654, 22.112], [4.192, 2.4, 22.394], [6.779, 7.645, 23.497], [10.242, 9.521, 14.505], [9.4, 4.751, 18.296], [1.528, 0.654, 23.502], [8.077, 5.889, 23.868], [9.444, 2.399, 22.396], [4.689, 4.361, 18.33], [5.631, 2.398, 23.922], [2.824, 9.406, 23.872], [9.889, 5.976, 20.402], [0.666, 3.143, 18.203], [6.108, 4.235, 19.909], [9.168, 9.713, 18.635], [1.441, 1.65, 17.105], [5.434, 1.87, 16.024], [7.184, 0.295, 14.413], [6.304, 0.443, 20.064], [2.779, 4.152, 21.908], [2.829, 5.904, 23.863], [2.826, 2.407, 23.87], [9.446, 5.898, 22.395], [8.009, 0.868, 19.019], [7.366, 9.103, 19.588], [2.021, 10.409, 16.091], [9.442, 9.401, 22.399], [6.777, 0.644, 23.499], [4.9, 9.408, 20.29], [5.635, 5.898, 23.918], [4.196, 5.901, 22.39], [8.472, 9.314, 16.737], [0.058, 4.149, 22.11], [7.337, 6.146, 19.221], [10.241, 9.25, 20.281], [1.533, 4.152, 23.497], [4.191, 9.402, 22.397], [5.63, 9.397, 23.925], [2.778, 0.658, 21.915], [1.193, 0.432, 14.267], [3.31, 6.106, 16.517], [5.697, 8.914, 13.642], [4.186, 2.508, 14.543], [0.672, 6.879, 15.537], [3.117, 2.818, 16.346], [8.572, 2.263, 14.101], [8.224, 6.527, 16.7], [6.868, 3.981, 14.698], [7.816, 3.825, 12.173], [6.93, 0.243, 16.363], [4.142, 4.534, 14.167], [3.66, 9.457, 17.547], [10.322, 4.251, 11.698], [5.603, 0.541, 18.171], [2.192, 5.885, 14.726], [0.357, 1.848, 15.426], [8.465, 6.07, 11.192], [1.48, 9.553, 12.319], [6.034, 5.612, 16.202], [5.938, 6.532, 13.996], [1.22, 4.335, 13.947]]}, "structure_after_r2SCAN": {"cell_angstrom": [10.5, 10.5, 29.0], "elements": "O O Si O O Si O O O O Si Si O Si O O Si Si Si O Si O O O Si Si O O O O Si Si O O O O Si O O O O O Si O Si Si O Si O O O O Si O O O O O O O O Si O Si Si Si O O Si O O O O O Hf O O O O O O Hf Hf Hf Hf O Hf Hf O O O O O O O Hf O Hf O O O O O O Hf O Hf Hf O O Hf O Hf O O O O O Hf Hf Hf O O Hf O O O Hf O O O Hf Hf O O Hf O O O O Hf Hf O O Zr O Ac Zr O O Ac O O O Zr O Ac O O Zr O O O Ac O O", "tags": "1001110011011110011100101001010001101000000101000011000101100111111101012112212121111221111122222121122112221122212211111111222211122122121122221111111111111111111111", "positions_angstrom": [[3.246, 0.741, 18.354], [4.109, 6.675, 7.201], [1.584, 4.051, 7.724], [10.175, 7.783, 11.55], [5.675, 5.318, 11.221], [2.674, 3.308, 10.148], [2.352, 7.379, 5.448], [8.678, 5.124, 7.341], [2.633, 1.748, 9.687], [8.872, 3.719, 9.508], [1.629, 8.667, 6.169], [8.938, 5.724, 18.104], [3.409, 0.759, 13.838], [1.948, 8.749, 9.337], [8.758, 6.974, 13.66], [1.655, 8.47, 7.795], [7.398, 9.168, 8.257], [2.717, 7.978, 11.951], [8.789, 7.174, 12.065], [5.312, 2.42, 12.384], [3.836, 0.393, 6.026], [2.869, 3.189, 7.256], [5.75, 8.727, 15.946], [0.127, 3.354, 7.56], [1.031, 3.225, 12.574], [7.943, 5.652, 5.977], [7.91, 9.407, 5.157], [0.63, 9.553, 9.864], [6.96, 10.434, 7.337], [2.221, 7.549, 10.427], [5.672, 6.67, 7.621], [6.789, 10.482, 5.716], [5.194, 10.15, 5.476], [3.232, 9.673, 9.508], [4.14, 8.634, 11.993], [5.534, 3.272, 6.383], [0.238, 9.279, 11.395], [0.074, 8.82, 5.681], [6.182, 8.06, 8.317], [6.534, 6.389, 6.29], [7.602, 4.289, 5.105], [2.514, 9.981, 5.774], [3.943, 3.288, 6.027], [5.066, 0.84, 10.103], [9.007, 8.393, 5.883], [8.023, 9.958, 11.189], [3.984, 0.674, 7.632], [2.973, 6.073, 6.195], [8.116, 2.613, 7.008], [3.692, 1.853, 5.272], [2.403, 3.399, 11.724], [1.617, 4.206, 9.333], [9.042, 3.619, 7.856], [3.614, 4.779, 5.373], [7.008, 1.477, 5.072], [2.589, 6.837, 13.105], [8.846, 6.849, 5.33], [4.06, 3.948, 9.708], [0.655, 1.68, 12.846], [8.65, 8.45, 7.482], [5.913, 5.393, 8.589], [3.731, 0.656, 9.219], [9.511, -0.198, 11.747], [8.884, 4.25, 11.071], [5.958, 1.813, 11.028], [5.555, 4.474, 9.872], [7.675, 8.441, 11.786], [6.379, 3.042, 10.023], [7.038, 2.917, 5.842], [7.947, 9.76, 9.619], [1.665, 5.462, 6.946], [7.138, 0.754, 11.588], [0.672, 5.371, 23.874], [7.351, 2.861, 18.477], [9.211, 1.968, 18.144], [8.312, 7.112, 21.865], [5.592, 0.116, 22.06], [9.99, 7.0, 18.385], [8.357, 1.86, 23.819], [2.524, 7.374, 18.816], [0.667, 1.871, 23.879], [5.979, 4.441, 12.992], [0.914, 6.978, 19.931], [9.743, 7.626, 15.288], [3.611, 5.62, 18.481], [0.665, 8.873, 23.88], [7.065, 3.611, 23.446], [6.275, 7.152, 19.921], [9.82, 2.151, 20.227], [2.043, 5.017, 19.579], [5.49, 1.849, 20.132], [5.034, 5.401, 20.284], [8.313, 3.609, 21.861], [8.357, 8.857, 23.825], [5.592, 3.616, 22.056], [1.814, 7.122, 23.451], [0.342, 0.119, 22.063], [0.491, 3.725, 19.758], [3.062, 7.128, 21.864], [8.433, 1.41, 16.386], [10.584, 0.196, 17.95], [8.312, 0.108, 21.867], [5.592, 7.12, 22.058], [5.241, 6.906, 18.235], [4.764, 1.833, 17.781], [0.34, 7.121, 22.064], [4.477, 1.867, 22.346], [7.063, 7.112, 23.45], [10.474, 9.21, 14.432], [9.614, 4.246, 18.225], [1.812, 0.121, 23.454], [8.362, 5.356, 23.82], [9.728, 1.866, 22.348], [4.917, 3.874, 18.281], [5.916, 1.865, 23.874], [3.108, 8.873, 23.824], [10.102, 5.448, 20.361], [0.858, 2.651, 18.136], [6.31, 3.714, 19.839], [9.399, 9.222, 18.581], [1.685, 1.2, 17.041], [5.567, 1.259, 16.015], [7.356, -0.141, 14.335], [6.539, -0.089, 19.996], [3.063, 3.619, 21.86], [3.113, 5.371, 23.815], [3.11, 1.874, 23.822], [9.73, 5.365, 22.348], [8.252, 0.357, 18.97], [7.602, 8.592, 19.555], [2.289, 10.004, 15.989], [9.726, 8.868, 22.351], [7.061, 0.111, 23.451], [5.137, 8.874, 20.25], [5.919, 5.365, 23.87], [4.48, 5.368, 22.342], [8.703, 8.853, 16.691], [0.342, 3.616, 22.062], [7.551, 5.656, 19.07], [10.47, 8.732, 20.235], [1.817, 3.619, 23.449], [4.475, 8.869, 22.349], [5.915, 8.864, 23.877], [3.063, 0.125, 21.867], [1.468, 0.114, 14.193], [3.467, 5.712, 16.491], [5.8, 8.505, 13.554], [4.458, 2.206, 14.551], [0.882, 6.581, 15.461], [3.361, 2.438, 16.348], [8.711, 1.889, 14.029], [8.491, 6.032, 16.568], [6.625, 3.39, 14.657], [7.846, 3.638, 12.18], [7.112, -0.251, 16.282], [4.13, 4.224, 14.102], [3.871, 8.962, 17.514], [10.334, 3.91, 11.704], [5.831, 0.019, 18.146], [2.38, 5.526, 14.635], [0.595, 1.466, 15.384], [8.56, 5.871, 11.148], [1.614, 9.285, 12.292], [6.175, 5.313, 16.219], [6.088, 6.142, 14.01], [1.21, 4.077, 13.945]]}, "run_times": ["melt and quench of 2 cells with the learned potential PET-MAD, 64 runs (166 atoms): 3,029 to 5,940 s each on 4 vCPUs (AMD EPYC, Intel Xeon).", "r²SCAN relaxation, 128 runs (166 atoms): 300 to 3,095 s each on 16 vCPUs (AMD EPYC, Intel Xeon).", "HSE06 single point, 4 runs (166 atoms): 790 to 1,558 s each on 16 vCPUs (AMD EPYC, Intel Xeon)."]}